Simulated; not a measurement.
{"material": "amorphous SiO₂/largely crystalline HfO₂ with an oxide layer of 75% Ti and 25% Mo", "family": "dipole layers between amorphous silica and largely crystalline hafnia", "design": {"dopant": "Ti", "codopant": "Mo", "share": 25}, "added_cations_1e14_per_cm2": {"Mo": 1.81, "Ti": 5.44}, "method": "Learned potentials made this structure. NEP89 quenched the two films, and PET-MAD relaxed them, and then, with every mass set to 25 u, melted the middle of the stack at 5000 K, held it at 3200 K for 4.5 ps, cooled it to 1400 K in 9 ps and then to 100 K, and relaxed it. r²SCAN at 500 eV (PAW, Γ point, dipole correction) then relaxed it for up to 12 steps, towards 0.12 eV/Å. Atoms tagged 0 stayed where the potentials put them, and those tagged 2 moved as one body. The undoped stacks' and crystalline oxides' values were calculated beforehand in the DFT code, with the same PAW files. A threshold shift is the vacuum step of a blank, which is the same stack with a layer of HfO₂, less this stack's.", "check_against_measurements": "This method missed its check: for six elements, differences between mean shifts were 0.32 V off, where 0.25 was allowed and predicting no change gives 0.44. That supports a large change's direction, and not its size. The other quantities are unchecked. No measured shift was compared for Mo. Measured with Ti alone, in other stacks: about +0.25 V for 1 nm of its oxide (Maeng et al., Applied Physics Letters 96, 082905, 2010).", "limits": "There is no silicon channel, gate metal or fixed charge, and the layer was put at the interface by hand. The potentials have no explicit long-range electrostatics. PET-MAD's energies favour large dipoles more than r²SCAN's do, so it probably exaggerates differences between layers. The slab's free faces can set its gap. The melt's height is fixed by an assumed volume for each oxide, which the added thickness mostly repeats.", "note": "This is one small glass. Its step scatters from glass to glass by 0.6 to 1.2 V, depending on the layer, so only the mean of many is a prediction. A state's shares are as the DFT code divides it among the atoms, and another division would give other shares.", "zero_of_the_shifts": "The blank only adds HfO₂ to HfO₂, which should shift nothing, yet its vacuum step lies 0.26 ± 0.05 V from that of the stack with no layer, for an unknown cause. So the zero of these shifts is unsure by about that much, and those from the blank were mostly more negative than the measured ones. This layer's mean shift is negative from the blank and positive from the stack with no layer, so the calculation doesn't show which way it moves a threshold.", "threshold_shift_of_all_cells_V": {"mean": -0.128, "standard_error": 0.061, "cells": 125, "mean_from_the_stack_with_no_layer": 0.131}, "r2SCAN": {"vacuum_step_hafnia_less_silica_eV": -1.725, "slab_gap_eV": 2.912, "highest_filled_state_shares": {"O": 0.95, "Si": 0.02, "Hf": 0.02, "Mo": 0.0, "Ti": 0.01}, "lowest_empty_state_shares": {"O": 0.37, "Si": 0.01, "Hf": 0.03, "Mo": 0.55, "Ti": 0.04}, "threshold_shift_V": -0.278, "largest_force_left_eV_per_angstrom": 0.119, "dopants": {"Mo": {"effective_coordination_number": 4.22, "oxygen_bond_angstrom": 1.81, "share_of_its_oxygens_on_Si": 0.25, "share_of_its_oxygens_on_Hf": 0.38}, "Ti": {"effective_coordination_number": 4.52, "oxygen_bond_angstrom": 1.89, "share_of_its_oxygens_on_Si": 0.31, "share_of_its_oxygens_on_Hf": 0.65}}, "Si_O_Si_bridges": 41, "oxygens_on_one_Si": 14, "O_O_bonds": 0}, "structure_from_the_learned_potentials": {"cell_angstrom": [10.5, 10.5, 30.0], "elements": "O O Si O Si Si Si O O O O Si O O O O O O O Si O Si O Si O Si Si O O Si O Si O O O O O Si O O Si O Si Si O O Si O O O O Si Si O O O Si O Si O O O O O O O O Si O Si Si O Hf O O Hf O Hf O O Hf O Hf O O O O O Hf Hf O O Hf O O O O Hf O O Hf O O O O O O O Hf Hf O O O O Hf O Hf O Hf Hf O O Hf Hf Hf O O Hf O O Hf O Hf O O O O Hf O Hf O O O O O Mo O O O Ti O O O O Ti O O O Ti Ti Mo O Ti O O Ti O O O O", "tags": "01110001101101101001010101101101101111000100010111111011000110001001110122111111122221211221121121211211112212212122222112221121222221112211212111111111111111111111111111", "positions_angstrom": [[1.367, 3.552, 9.232], [2.642, 6.885, 12.69], [7.088, 4.543, 9.549], [3.139, 5.458, 10.471], [2.68, 0.043, 7.437], [1.785, 3.06, 7.736], [7.221, 2.867, 6.121], [3.704, 0.589, 15.724], [9.085, 9.618, 11.172], [1.906, 1.447, 7.669], [6.062, 9.93, 16.0], [6.292, 7.387, 12.484], [5.672, 4.278, 8.824], [2.709, 9.437, 13.962], [4.458, 6.421, 14.924], [3.459, 10.0, 8.783], [5.606, 8.526, 13.465], [0.466, 3.497, 6.811], [2.461, 7.602, 8.763], [2.465, 0.405, 14.69], [6.526, 1.433, 5.72], [1.895, 8.139, 13.379], [8.234, 2.994, 7.473], [7.518, 9.608, 10.792], [9.153, 5.465, 6.743], [3.654, 6.643, 11.476], [6.863, 1.117, 13.057], [6.089, 9.77, 6.954], [6.846, 0.284, 11.674], [5.312, 0.795, 15.496], [8.081, 5.749, 9.062], [10.352, 8.639, 11.005], [8.31, 8.806, 17.608], [5.876, 3.805, 6.334], [1.408, 7.316, 14.702], [9.739, 7.104, 11.249], [6.703, 4.902, 11.104], [1.938, 4.324, 10.634], [10.291, 7.312, 8.056], [7.688, 7.738, 7.531], [4.943, 3.433, 7.644], [8.018, 0.696, 14.133], [8.811, 6.591, 7.864], [9.366, 3.856, 6.591], [3.839, 0.305, 6.289], [6.876, 8.175, 11.196], [5.399, 0.698, 6.686], [2.5, 3.332, 11.799], [9.004, 4.391, 12.106], [5.095, 6.376, 12.092], [3.761, 8.164, 10.867], [9.958, 5.696, 12.108], [7.676, 3.689, 11.598], [5.242, 8.067, 8.744], [7.871, 3.158, 10.047], [7.103, 2.665, 12.672], [3.756, 8.474, 9.315], [8.5, 3.417, 5.201], [6.584, 8.789, 8.121], [4.078, 3.668, 14.062], [0.74, 5.133, 11.314], [1.533, 9.385, 7.14], [3.312, 3.668, 7.434], [7.314, 9.8, 9.17], [0.033, 9.347, 18.978], [0.505, 9.265, 9.533], [5.182, 1.82, 7.876], [3.056, 8.377, 17.758], [10.302, 3.693, 16.28], [2.62, 3.261, 13.433], [1.046, 8.33, 8.319], [9.29, 1.168, 16.438], [8.405, 9.693, 23.264], [4.907, 0.628, 24.792], [1.487, 1.713, 20.979], [1.329, 0.417, 19.445], [3.179, 6.993, 18.679], [4.808, 5.678, 19.228], [8.454, 3.116, 18.254], [4.859, 9.561, 21.11], [10.361, 3.004, 20.724], [10.152, 5.56, 22.983], [1.4, 4.441, 23.268], [3.155, 0.305, 22.98], [3.153, 5.552, 22.974], [7.895, 5.317, 17.197], [10.155, 0.31, 22.972], [4.969, 1.728, 21.194], [8.075, 6.033, 15.143], [6.655, 7.028, 24.365], [1.403, 0.627, 24.793], [4.353, 8.413, 16.845], [6.654, 3.552, 17.33], [1.4, 3.069, 24.742], [3.321, 1.408, 19.305], [6.22, 9.796, 19.055], [4.9, 3.07, 24.746], [8.66, 5.335, 19.03], [3.152, 3.026, 22.786], [8.288, 6.859, 20.396], [6.505, 3.105, 20.657], [8.402, 5.88, 24.799], [1.46, 4.184, 21.223], [1.388, 6.943, 20.491], [1.425, 9.489, 21.129], [10.152, 6.808, 18.686], [10.153, 8.283, 22.786], [6.654, 8.282, 22.782], [6.617, 8.284, 20.556], [10.154, 7.03, 24.371], [4.904, 5.879, 24.788], [4.798, 6.982, 20.795], [10.155, 3.034, 22.785], [8.373, 9.304, 21.114], [3.155, 7.025, 24.361], [3.154, 8.278, 22.777], [10.155, 1.777, 24.366], [6.656, 0.309, 22.975], [6.655, 1.775, 24.37], [3.124, 2.973, 20.692], [3.085, 9.44, 19.035], [8.405, 0.627, 24.792], [1.404, 9.692, 23.264], [3.154, 1.775, 24.37], [10.051, 8.127, 20.518], [4.873, 4.275, 21.042], [8.403, 8.322, 24.738], [3.036, 8.107, 20.698], [4.903, 8.32, 24.736], [8.406, 3.069, 24.74], [4.903, 4.437, 23.267], [6.655, 5.556, 22.976], [8.404, 4.444, 23.27], [9.644, 9.026, 15.124], [5.874, 2.085, 16.256], [8.457, 3.924, 20.988], [1.406, 8.32, 24.737], [4.905, 9.691, 23.264], [6.598, 4.63, 19.266], [10.192, 8.239, 17.147], [1.406, 5.879, 24.794], [0.032, 4.3, 19.078], [6.649, 3.03, 22.789], [1.56, 5.6, 17.05], [3.03, 4.515, 19.251], [9.761, 0.228, 14.683], [1.667, 8.561, 17.03], [6.174, 7.277, 18.694], [4.93, 4.696, 17.204], [0.824, 5.677, 15.197], [7.404, 6.629, 13.36], [9.997, 1.5, 19.478], [1.198, 1.77, 17.773], [2.411, 1.678, 13.706], [1.499, 5.614, 18.813], [6.779, 7.453, 15.875], [6.086, 2.039, 19.01], [1.03, 0.403, 15.461], [5.229, 8.075, 15.162], [4.92, 0.608, 19.759], [10.053, 2.436, 17.446], [1.633, 4.305, 14.23], [6.575, 8.755, 17.524], [9.797, 6.555, 16.091], [9.945, 5.878, 13.753], [4.885, 4.74, 15.281], [5.49, 0.948, 13.88], [10.395, 0.477, 13.15], [0.914, 8.739, 12.23], [6.701, 4.46, 15.212]]}, "structure_after_r2SCAN": {"cell_angstrom": [10.5, 10.5, 30.0], "elements": "O O Si O Si Si Si O O O O Si O O O O O O O Si O Si O Si O Si Si O O Si O Si O O O O O Si O O Si O Si Si O O Si O O O O Si Si O O O Si O Si O O O O O O O O Si O Si Si O Hf O O Hf O Hf O O Hf O Hf O O O O O Hf Hf O O Hf O O O O Hf O O Hf O O O O O O O Hf Hf O O O O Hf O Hf O Hf Hf O O Hf Hf Hf O O Hf O O Hf O Hf O O O O Hf O Hf O O O O O Mo O O O Ti O O O O Ti O O O Ti Ti Mo O Ti O O Ti O O O O", "tags": "01110001101101101001010101101101101111000100010111111011000110001001110122111111122221211221121121211211112212212122222112221121222221112211212111111111111111111111111111", "positions_angstrom": [[1.367, 3.552, 9.232], [2.543, 7.007, 12.657], [7.073, 4.57, 9.56], [3.082, 5.531, 10.486], [2.68, 0.043, 7.437], [1.785, 3.06, 7.736], [7.221, 2.867, 6.121], [3.68, 0.753, 15.722], [9.057, 9.691, 11.175], [1.906, 1.447, 7.669], [6.063, 10.163, 15.903], [6.241, 7.475, 12.432], [5.672, 4.278, 8.824], [2.714, 9.592, 13.932], [4.386, 6.675, 14.862], [3.459, 10.0, 8.783], [5.581, 8.675, 13.354], [0.466, 3.497, 6.811], [2.461, 7.602, 8.763], [2.441, 0.547, 14.683], [6.526, 1.433, 5.72], [1.865, 8.294, 13.375], [8.234, 2.994, 7.473], [7.496, 9.656, 10.78], [9.153, 5.465, 6.743], [3.594, 6.712, 11.49], [6.797, 1.175, 12.992], [6.089, 9.77, 6.954], [6.773, 0.339, 11.612], [5.271, 1.008, 15.42], [8.081, 5.749, 9.062], [10.338, 8.729, 11.007], [8.344, 9.098, 17.498], [5.876, 3.805, 6.334], [1.393, 7.495, 14.708], [9.763, 7.188, 11.221], [6.656, 4.956, 11.099], [1.899, 4.372, 10.615], [10.291, 7.312, 8.056], [7.688, 7.738, 7.531], [4.943, 3.433, 7.644], [7.947, 0.685, 14.033], [8.811, 6.591, 7.864], [9.366, 3.856, 6.591], [3.839, 0.305, 6.289], [6.852, 8.211, 11.134], [5.399, 0.698, 6.686], [2.468, 3.425, 11.804], [8.94, 4.518, 12.178], [5.033, 6.439, 12.125], [3.754, 8.222, 10.872], [9.942, 5.784, 12.085], [7.656, 3.775, 11.619], [5.242, 8.067, 8.744], [7.891, 3.226, 10.084], [7.095, 2.724, 12.665], [3.756, 8.474, 9.315], [8.5, 3.417, 5.201], [6.584, 8.789, 8.121], [4.058, 3.864, 14.014], [0.651, 5.142, 11.24], [1.533, 9.385, 7.14], [3.312, 3.668, 7.434], [7.314, 9.8, 9.17], [0.046, 9.684, 18.811], [0.505, 9.265, 9.533], [5.182, 1.82, 7.876], [3.066, 8.672, 17.644], [10.268, 4.059, 16.185], [2.597, 3.412, 13.432], [1.046, 8.33, 8.319], [9.266, 1.536, 16.204], [8.382, 10.065, 23.116], [4.884, 1.0, 24.643], [1.465, 2.068, 20.802], [1.326, 0.752, 19.269], [3.162, 7.311, 18.595], [4.799, 6.0, 19.117], [8.417, 3.379, 18.119], [4.834, 9.921, 20.974], [10.34, 3.341, 20.577], [10.13, 5.933, 22.834], [1.378, 4.814, 23.12], [3.132, 0.677, 22.831], [3.131, 5.924, 22.825], [7.854, 5.582, 17.098], [10.132, 0.682, 22.823], [4.948, 2.064, 21.062], [8.067, 6.238, 15.083], [6.632, 7.4, 24.216], [1.38, 0.999, 24.644], [4.384, 8.648, 16.766], [6.613, 3.798, 17.218], [1.378, 3.441, 24.594], [3.314, 1.743, 19.167], [6.214, 10.104, 18.921], [4.877, 3.442, 24.598], [8.613, 5.674, 18.925], [3.13, 3.398, 22.638], [8.267, 7.218, 20.286], [6.486, 3.429, 20.524], [8.379, 6.253, 24.65], [1.427, 4.541, 21.066], [1.368, 7.303, 20.393], [1.413, 9.862, 20.975], [10.135, 7.134, 18.597], [10.131, 8.656, 22.637], [6.631, 8.654, 22.633], [6.611, 8.625, 20.424], [10.132, 7.403, 24.222], [4.881, 6.251, 24.639], [4.789, 7.335, 20.668], [10.132, 3.406, 22.636], [8.355, 9.677, 20.965], [3.132, 7.398, 24.213], [3.131, 8.65, 22.629], [10.133, 2.149, 24.218], [6.633, 0.681, 22.826], [6.632, 2.147, 24.221], [3.107, 3.306, 20.551], [3.097, 9.769, 18.89], [8.383, 0.999, 24.644], [1.381, 10.064, 23.115], [3.132, 2.147, 24.222], [10.035, 8.496, 20.357], [4.859, 4.62, 20.907], [8.381, 8.694, 24.589], [3.027, 8.46, 20.564], [4.881, 8.692, 24.587], [8.383, 3.441, 24.592], [4.881, 4.81, 23.119], [6.632, 5.929, 22.828], [8.382, 4.816, 23.121], [9.66, 9.218, 14.976], [5.85, 2.31, 16.141], [8.434, 4.276, 20.84], [1.384, 8.693, 24.588], [4.883, 10.064, 23.115], [6.575, 4.937, 19.144], [10.214, 8.504, 16.974], [1.384, 6.252, 24.645], [-0.02, 4.629, 18.955], [6.626, 3.402, 22.64], [1.53, 5.894, 17.018], [3.019, 4.836, 19.144], [9.734, 0.445, 14.584], [1.686, 8.847, 16.917], [6.208, 7.566, 18.581], [4.897, 4.956, 17.1], [0.789, 5.845, 15.176], [7.383, 6.765, 13.298], [9.993, 1.848, 19.292], [1.172, 2.086, 17.584], [2.399, 1.84, 13.735], [1.454, 5.933, 18.773], [6.788, 7.698, 15.763], [6.051, 2.364, 18.877], [0.993, 0.521, 15.414], [5.225, 8.295, 15.067], [4.905, 0.931, 19.621], [10.014, 2.748, 17.304], [1.618, 4.466, 14.216], [6.608, 9.036, 17.406], [9.772, 6.798, 16.027], [9.963, 6.041, 13.714], [4.854, 4.995, 15.186], [5.403, 1.087, 13.797], [10.377, 0.815, 13.08], [0.859, 8.91, 12.258], [6.663, 4.682, 15.132]]}, "run_times": ["melt and quench of 2 cells with the learned potential PET-MAD, 64 runs (170 atoms): 2,052 to 5,872 s each on 4 vCPUs (AMD EPYC, Intel Xeon).", "r²SCAN relaxation, 127 runs (170 atoms): 117 to 719 s each on 16 vCPUs (AMD EPYC, Intel Xeon).", "HSE06 single point, 4 runs (170 atoms): 478 to 1,026 s each on 16 vCPUs (AMD EPYC, Intel Xeon)."]}